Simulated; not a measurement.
{"formula": "TiAs2O7", "space_group": "P2_1/c", "property": "band gap", "method": {"name": "HSE06, without phonons or spin–orbit coupling, but for the values that name the coupling", "program": "dft"}, "notes": ["HSE06's band edges were sought on its k-mesh, at points where the ground state's bands lie at or near their edges, and where its own levels pointed to a narrower gap. So a place that symmetry doesn't fix is usually taken from those bands, and is only rough.", "Coordinates of k are in the reciprocal axes of the conventional cell."], "structure": {"cell": {"a": 5.129, "b": 12.952, "c": 9.63, "beta": 120.93}, "sites": [["Ti", "4e", 0.1394, 0.1535, 0.3454], ["As", "4e", 0.2678, 0.6893, 0.5608], ["As", "4e", 0.3779, 0.0157, 0.6901], ["O", "4e", 0.031, 0.1802, 0.1261], ["O", "4e", 0.1399, 0.5344, 0.2414], ["O", "4e", 0.1832, 0.7417, 0.1787], ["O", "4e", 0.2232, 0.1151, 0.5627], ["O", "4e", 0.3153, 0.5622, 0.6305], ["O", "4e", 0.4087, 0.2252, 0.9265], ["O", "4e", 0.4819, 0.0727, 0.3796]], "relaxed_in": "r²SCAN", "starting_structure": "a measured one from the Crystallography Open Database"}, "values": {"band_gap_eV": 4.77, "gap_type": "indirect, but nearly direct", "valence_top_at": "near k = (0.44, 0, −0.39)", "conduction_bottom_at": "zone-boundary point k = (0.5, 0.5, 0)", "least_direct_gap_eV": 4.8, "least_direct_gap_at": "zone-boundary point k = (0.5, 0, −0.5)", "band_gap_with_spin_orbit_eV": 4.77}, "ground_state": {"method": "r²SCAN", "program": "dft", "energy_above_hull_meV_per_atom": 0, "band_gap_eV": 3.44, "magnetic_order": "none"}, "notes_on_the_results": {"notes": ["Spin–orbit coupling doesn't change the gap in r²SCAN on this structure, and so is taken not to change HSE06's."], "on_the_method": {"known_error": "In our tests on 35 oxides of early transition metals to which it gave over 4 eV, HSE06's gap was always wider than the measured one, mostly an edge of absorption, by 1.0 eV on average."}}, "run_times": {"this_property": ["HSE06 single point with band energies (40 atoms, 12 k-points, bands at 8 k-points): 85 s on 16 vCPUs (AMD EPYC).", "r²SCAN+SOC single point with band energies (40 atoms, 24 k-points, with a search for the band edges over many further k-points): 47 s on 16 vCPUs (AMD EPYC).", "Together these used 35 vCPU-minutes.", "Of these, the runs added for a study of the band edges with spin–orbit coupling (methods run: r²SCAN+SOC) used 13 vCPU-minutes.", "A calculation may also rest on runs that weren't added for it."]}}